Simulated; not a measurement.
{"formula": "NpPu2Br8", "space_group": "C2/m", "property": "a calculation that gave no result", "of": {"calculation": "relaxation and ground state"}, "method": {"name": "r²SCAN+rVV10", "program": "dft"}, "structure": {"left_out_as_possibly_compressed": true, "relaxed_in": null, "starting_structure": "a calculated one from the Alexandria database"}, "notes_on_the_results": {"notes": ["The electrons settled in another state when the bands were calculated."]}, "run_times": {"relaxation_and_ground_state": ["The learned potential PET-OMat, first guess at the structure, which DFT may not use (11 atoms): 8 s on 4 vCPUs (AMD EPYC).", "r²SCAN+rVV10 single point, 3 runs (11 atoms, 36 k-points, spin-polarised): 7.4 to 15 min each on 4 vCPUs (Intel Xeon), summing to 31 min.", "r²SCAN+rVV10 single point, 20 runs (spin-polarised, light settings): from 64 s (11 atoms, 80 k-points) to 59 min (22 atoms, 60 k-points) on 16 vCPUs, summing to 2.9 h.", "r²SCAN+rVV10 single point, 2 runs (spin-polarised): 32 min (22 atoms, 144 k-points) and 2.4 h (44 atoms, 36 k-points, light settings) on 32 vCPUs.", "r²SCAN+rVV10 relaxation, 8 runs (11 atoms, spin-polarised): from 6.1 min (288 k-points, 2 steps) to 25 min (135 k-points, 13 steps) on 16 vCPUs (Intel Xeon), summing to 1.9 h.", "r²SCAN+rVV10 relaxation, 5 runs (spin-polarised): from 18 min (11 atoms, 135 k-points, 13 steps) to 29 min (22 atoms, 64 k-points, 7 steps) on 32 vCPUs, summing to 1.9 h.", "r²SCAN+rVV10 relaxation, with its SCF unconverged, 6 runs (spin-polarised): from 2.4 min (11 atoms, 40 k-points) to 11 min (22 atoms, 64 k-points) on 16 vCPUs, summing to 34 min.", "r²SCAN+rVV10 single point, with its SCF unconverged, 4 runs (spin-polarised): from 84 s (11 atoms, 64 k-points, light settings) to 21 min (44 atoms, 36 k-points, light settings) on 16 vCPUs, summing to 35 min.", "r²SCAN+rVV10 relaxation, unconverged (22 atoms, 32 k-points, spin-polarised, 30 steps): 3.6 h on 32 vCPUs (Intel Xeon).", "r²SCAN+rVV10 single point with band energies, with its SCF unconverged (11 atoms, 288 k-points, bands at 204 k-points, spin-polarised): 2.6 min on 16 vCPUs (AMD EPYC).", "r²SCAN+rVV10 single point with band energies, 3 runs (11 atoms, 288 k-points, bands at 204 k-points, spin-polarised): 3.4 to 9.2 min each on 16 vCPUs, summing to 20 min.", "r²SCAN+rVV10 single point with band energies (11 atoms, 288 k-points, bands at 204 k-points, spin-polarised): 7.8 min on 32 vCPUs (Intel Xeon).", "Together these used 379 vCPU-hours."]}}